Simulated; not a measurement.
{"formula": "La(CN2)F", "space_group": "Cmcm", "property": "infrared spectrum", "method": {"name": "r²SCAN, from the harmonic vibrations at Γ and the Born charges", "program": "dft", "known_error": "In our tests of r²SCAN on 200 measured infrared and Raman lines of 41 crystals, half of the frequencies were within 1.6% and nine in ten within 7%, soft ones worst, but no intensity was compared with a measurement."}, "notes": ["By symmetry, the optical modes are 4Ag + 3B1g + B2g + 4B3g, seen in Raman spectra alone; 5B1u + 5B2u + 3B3u, seen in infrared spectra alone; and 2Au, seen in neither.", "The lines are at their harmonic, transverse frequencies. Stability away from Γ wasn't calculated. Only some are described one by one, mostly the strongest. Intensities are areas, averaged over directions and for a mole of the formula as it's written. A relative one has the largest as 100, and is null where symmetry forbids the line. Brackets give the direction of the field that is absorbed. Only the main shares of the kinetic energy are given. A line with no motion named may still stretch bonds.", "The remaining notes are on the crystal's structure and ground state.", "The gap in r²SCAN is typically 20 to 30% too narrow, by our tests."], "structure": {"cell": {"a": 3.876, "b": 8.735, "c": 7.841}, "sites": [["La", "4c", 0, 0.2774, 0.25], ["C", "4a", 0, 0, 0], ["N", "8f", 0, 0.1316, 0.5525], ["F", "4c", 0, 0.5822, 0.25]], "relaxed_in": "r²SCAN", "starting_structure": "a calculated one from the Materials Project"}, "values": {"infrared_active_lines": 13, "strongest_line_cm-1": 2085, "its_intensity_km_per_mol": 3500, "total_intensity_km_per_mol": 5639, "highest_polar_longitudinal_frequency_cm-1": 2214, "lines": [{"frequency_cm-1": 95, "symmetry": "Ag", "relative_intensity": null, "raman_active": true, "kinetic_energy": "La 99%"}, {"frequency_cm-1": 164, "symmetry": "B2u (∥ b)", "relative_intensity": 13, "raman_active": false, "kinetic_energy": "F 56%, La 26%", "motion": "stretches La–F"}, {"frequency_cm-1": 185, "symmetry": "B3u (∥ a)", "relative_intensity": 11, "raman_active": false, "kinetic_energy": "F 57%, La 26%", "motion": "stretches La–F"}, {"frequency_cm-1": 193, "symmetry": "B1u (∥ c)", "relative_intensity": 9, "raman_active": false, "kinetic_energy": "F 57%, La 25%"}, {"frequency_cm-1": 269, "symmetry": "B1u (∥ c)", "relative_intensity": 4, "raman_active": false, "kinetic_energy": "N 45%, F 31%, C 20%", "motion": "shifts CN₂ groups"}, {"frequency_cm-1": 657, "symmetry": "B3u (∥ a)", "relative_intensity": 3, "raman_active": false, "kinetic_energy": "C 65%, N 35%", "motion": "bends CN₂ groups"}, {"frequency_cm-1": 2049, "symmetry": "B1u (∥ c)", "relative_intensity": 17, "raman_active": false, "kinetic_energy": "C 72%, N 28%", "motion": "stretches C–N antisymmetrically"}, {"frequency_cm-1": 2085, "symmetry": "B2u (∥ b)", "relative_intensity": 100, "raman_active": false, "kinetic_energy": "C 71%, N 29%", "motion": "stretches C–N antisymmetrically"}], "all_absorbing_lines_cm-1": [164, 185, 193, 200, 253, 268, 269, 347, 657, 679, 694, 2049, 2085], "their_relative_intensities": [13, 11, 9, 0, 1, 1, 4, 0, 3, 2, 1, 17, 100]}, "ground_state": {"method": "r²SCAN", "program": "dft", "energy_above_hull_meV_per_atom": 0, "magnetic_order": "none"}, "notes_on_the_results": {"notes": ["The Born charges, as means over directions and each element's atoms, are 4.26 for La, 1.70 for C, −2.26 for N and −1.44 for F."]}, "run_times": {"this_property": ["r²SCAN DFPT Γ-point phonons, permittivity and Born charges with their ground state (10 atoms, 80 k-points, 320-point k-mesh for the field's response in a reduced basis): 83 s on 16 vCPUs (AMD EPYC)."]}}